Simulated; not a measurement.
{"formula": "Ag(O2)F", "space_group": "C222_1", "property": "infrared spectrum", "method": {"name": "r²SCAN, from the harmonic vibrations at Γ and the Born charges, with those charges from Berry phases, and with the electronic permittivity in HSE06", "program": "dft", "known_error": "In our tests of r²SCAN on 200 measured infrared and Raman lines of 41 crystals, half of the frequencies were within 1.6% and nine in ten within 7%, soft ones worst, but no intensity was compared with a measurement; none of those tests was on a magnet."}, "notes": ["In our tests HSE06's electronic permittivity was 5% below the measured one in MnO, and 7 to 25% below PBEsol+U's in four oxides.", "By symmetry, the optical modes are 5A, seen in Raman spectra alone; and 6B1 + 4B2 + 6B3, seen in both Raman and infrared spectra.", "Only a few kinds of bond are examined in naming a mode's motion, so it may also stretch others.", "The magnetic order has less symmetry than the atoms, and the modes are averaged over its domains, so any splitting that it causes is left out.", "The lines are at their harmonic, transverse frequencies. Stability away from Γ wasn't calculated. Intensities are areas, averaged over directions and for a mole of the formula as it's written. A relative one has the largest as 100, and is null where symmetry forbids the line. Brackets give the direction of the field that is absorbed. Only the main shares of the kinetic energy are given.", "The remaining notes are on the crystal's structure and ground state.", "Where the moments lie on non-metals, the gap in r²SCAN can be far narrower than a hybrid functional's.", "r²SCAN can choose the wrong magnetic order, or give one to a crystal that really has none."], "caution": "The crystal's structure or ground state is in some doubt; see the notes after the results.", "values": {"infrared_active_lines": 16, "strongest_line_cm-1": 1303, "its_intensity_km_per_mol": 220, "total_intensity_km_per_mol": 642, "highest_polar_longitudinal_frequency_cm-1": 1329, "lines": [{"frequency_cm-1": 39, "symmetry": "B3 (∥ a)", "relative_intensity": 1, "raman_active": true, "kinetic_energy": "O 54%, Ag 45%"}, {"frequency_cm-1": 44, "symmetry": "B1 (∥ c)", "relative_intensity": 3, "raman_active": true, "kinetic_energy": "O 61%, Ag 39%"}, {"frequency_cm-1": 80, "symmetry": "B1 (∥ c)", "relative_intensity": 0, "raman_active": true, "kinetic_energy": "Ag 68%, O 28%"}, {"frequency_cm-1": 85, "symmetry": "B3 (∥ a)", "relative_intensity": 0, "raman_active": true, "kinetic_energy": "Ag 64%, O 27%"}, {"frequency_cm-1": 106, "symmetry": "A", "relative_intensity": null, "raman_active": true, "kinetic_energy": "Ag 85%"}, {"frequency_cm-1": 109, "symmetry": "B2 (∥ b)", "relative_intensity": 0, "raman_active": true, "kinetic_energy": "O 98%", "motion": "shifts O₂ groups"}, {"frequency_cm-1": 136, "symmetry": "A", "relative_intensity": null, "raman_active": true, "kinetic_energy": "O 91%", "motion": "shifts O₂ groups"}, {"frequency_cm-1": 144, "symmetry": "A", "relative_intensity": null, "raman_active": true, "kinetic_energy": "F 85%", "motion": "stretches Ag–F"}, {"frequency_cm-1": 160, "symmetry": "B2 (∥ b)", "relative_intensity": 2, "raman_active": true, "kinetic_energy": "O 82%, Ag 17%", "motion": "shifts O₂ groups"}, {"frequency_cm-1": 162, "symmetry": "B1 (∥ c)", "relative_intensity": 15, "raman_active": true, "kinetic_energy": "O 83%, F 16%", "motion": "shifts O₂ groups"}, {"frequency_cm-1": 206, "symmetry": "B3 (∥ a)", "relative_intensity": 56, "raman_active": true, "kinetic_energy": "F 82%", "motion": "stretches Ag–F"}, {"frequency_cm-1": 213, "symmetry": "B1 (∥ c)", "relative_intensity": 34, "raman_active": true, "kinetic_energy": "F 54%, O 42%", "motion": "stretches Ag–F"}, {"frequency_cm-1": 231, "symmetry": "B2 (∥ b)", "relative_intensity": 66, "raman_active": true, "kinetic_energy": "F 87%", "motion": "stretches Ag–F"}, {"frequency_cm-1": 243, "symmetry": "B1 (∥ c)", "relative_intensity": 10, "raman_active": true, "kinetic_energy": "O 54%, F 36%", "motion": "stretches Ag–F"}, {"frequency_cm-1": 269, "symmetry": "B2 (∥ b)", "relative_intensity": 3, "raman_active": true, "kinetic_energy": "O 98%", "motion": "turns O₂ groups"}, {"frequency_cm-1": 273, "symmetry": "B3 (∥ a)", "relative_intensity": 0, "raman_active": true, "kinetic_energy": "F 70%, O 28%", "motion": "stretches Ag–F"}, {"frequency_cm-1": 292, "symmetry": "B1 (∥ c)", "relative_intensity": 1, "raman_active": true, "kinetic_energy": "F 77%", "motion": "stretches Ag–F"}, {"frequency_cm-1": 303, "symmetry": "A", "relative_intensity": null, "raman_active": true, "kinetic_energy": "O 100%", "motion": "turns O₂ groups"}, {"frequency_cm-1": 314, "symmetry": "B3 (∥ a)", "relative_intensity": 0, "raman_active": true, "kinetic_energy": "O 64%, F 25%", "motion": "turns O₂ groups"}, {"frequency_cm-1": 1303, "symmetry": "B3 (∥ a)", "relative_intensity": 100, "raman_active": true, "kinetic_energy": "O 100%", "motion": "stretches O–O"}, {"frequency_cm-1": 1413, "symmetry": "A", "relative_intensity": null, "raman_active": true, "kinetic_energy": "O 100%", "motion": "stretches O–O"}]}, "structure": {"cell": {"a": 4.325, "b": 12.856, "c": 4.155}, "sites": [["Ag", "4b", 0, 0.1715, 0.25], ["O", "8c", 0.242, 0.0458, 0.546], ["F", "4b", 0, 0.7463, 0.25]], "relaxed_in": "r²SCAN", "starting_structure": "a calculated one from the Open Quantum Materials Database"}, "ground_state": {"method": "r²SCAN", "program": "dft", "energy_above_hull_meV_per_atom": 69, "magnetic_order": "antiferromagnetic"}, "notes_on_the_results": {"notes": ["The Born charges, as means over directions and each element's atoms, are 1.25 for Ag, 0.12 for O and −1.50 for F. A line's dipole needn't follow from the mean Born charges, since their principal values run from 0.98 to 1.73 for Ag and from −0.63 to 0.91 for O.", "The remaining notes are on the crystal's structure and ground state.", "The crystal's relaxation began in space group P2_1 with 8 atoms in the primitive cell, and ended within 0.03 Å of the higher symmetry of space group C222_1.", "Only estimates put some other structures of this formula higher, so one may still be lower. They rest partly on a stored DFT result in the DFT code's r²SCAN+D3, shifted by a fit to the scale of the DFT code's r²SCAN, and partly on a structure that a learned potential relaxed, and DFT didn't."]}, "run_times": {"this_property": ["r²SCAN finite-difference Γ-point phonons with their ground state, 2 runs (8 atoms, spin-polarised): 4.2 min (192 k-points) and 13 min (756 k-points) on 16 vCPUs (AMD EPYC).", "r²SCAN single point with Berry-phase polarisation, 49 runs (8 atoms, 486 k-points, spin-polarised): 16 to 26 s each on 16 vCPUs, summing to 18 min.", "HSE06 single point (8 atoms, 72 k-points, spin-polarised): 35 s on 16 vCPUs (AMD EPYC).", "HSE06 DFPT permittivity and Born charges with their ground state (8 atoms, 72 k-points, further k-points of its own for the field's response, spin-polarised): 4.1 min on 16 vCPUs (AMD EPYC).", "Together these used 11 vCPU-hours."]}}